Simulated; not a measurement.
{"formula": "Al2V4O9", "space_group": "C2/c", "property": "altermagnetism and spin splitting", "method": {"name": "r²SCAN+U (U = 1 eV on V)", "program": "dft", "known_error": "Its classing of a given order agreed with a second analysis for all 137 antiferromagnets in our tests, so it is as sure as the calculated order and structure."}, "notes": ["These values belong to the calculated collinear order, which may well not be the real one, and another order would have others.", "In the calculated order, spins are parallel out to 2.75 Å, and opposed in all of the V1–V1 pairs at 2.86 Å and in none at 2.92 Å. An element's sites are numbered as they come in the structure. The real crystal's pattern can be another.", "The remaining notes are on the crystal's structure and ground state.", "In our tests on oxides, the gap in r²SCAN with a U missed measured ones by 0.5 eV on average, and was about as often too wide as too narrow.", "r²SCAN+U can choose the wrong magnetic order, or give one to a crystal that really has none.", "With a U, an order of the d orbitals can distort a crystal far more than it really does."], "caution": "The crystal's structure or ground state is in some doubt; see the notes after the results.", "values": {"is_altermagnet": false, "largest_spin_moment_within_a_sphere_μB": 1.51, "best_other_order_less_best_altermagnet_meV_per_magnetic_atom": -5.4}, "structure": {"cell": {"a": 8.612, "b": 4.951, "c": 13.522, "beta": 90.79}, "sites": [["Al", "8f", 0.001, 0.0047, 0.1504], ["V", "8f", 0.1643, 0.5, 0.0169], ["V", "8f", 0.165, 0.4909, 0.8139], ["O", "4e", 0, 0.2917, 0.25], ["O", "8f", 0.0098, 0.3272, 0.914], ["O", "8f", 0.1467, 0.1419, 0.7525], ["O", "8f", 0.1605, 0.1953, 0.4141], ["O", "8f", 0.1735, 0.1471, 0.0859]], "relaxed_in": "r²SCAN+U (U = 1 eV on V)", "starting_structure": "a calculated one from the Alexandria database"}, "ground_state": {"method": "r²SCAN+U", "program": "dft", "energy_above_hull_meV_per_atom": 30, "magnetic_order": "antiferromagnetic", "kind_of_order_is_decided_in_this_method": false}, "notes_on_the_results": {"notes": ["It isn't an altermagnet, since a translation takes one spin's atoms to the other's, which makes the two spins' bands the same at every k-point. Of the orders that were searched, the best altermagnet lies 5.4 meV per V higher. That compares the best order of each sort on the structure and k-points of the search's rougher runs, and so leaves out what each gains by relaxing.", "The remaining notes are on the crystal's structure and ground state.", "The crystal's relaxation began in space group P-3c1 with 30 atoms in the primitive cell, and didn't keep that symmetry.", "The magnetic order is undecided, since the states that were compared may fill their orbitals differently.", "In rougher runs, whose k-points may differ, another magnetic order has nearly the lowest one's energy, and a gap in r²SCAN+U that is about 0.5 eV wider.", "Against the structure on which the magnetic orders were first compared, the lowest one's relaxation shifts atoms by up to 0.05 Å."]}}